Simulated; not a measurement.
{"formula": "YSc2Au6", "space_group": "C2/m", "property": "Bader charges", "method": {"name": "r²SCAN, with Bader's analysis of the density", "program": "our DFT code", "known_error": "In our tests on over 100 crystals, our DFT code's and VASP's mean charges of an element differed by 0.01 e in the median, and by about 0.3 e at most, in perchlorates, where our DFT code's match a calculation with all the electrons."}, "notes": ["A Bader charge is not an oxidation state: in a salt it's usually smaller, and in an alloy it also counts how the atoms share the space.", "Our own script averages the atoms' charges, and gives any maximum of the density on a bond between two like atoms of a non-metal or metalloid to those atoms.", "Electrons between the atoms, as in an electride, count as an atom's unless the density has a maximum there.", "The values leave out spin–orbit coupling."], "structure": {"cell": {"a": 5.075, "b": 15.436, "c": 5.102, "beta": 119.42}, "sites": [["Y", "2a", 0, 0, 0], ["Sc", "4h", 0, 0.334, 0.5], ["Au", "4i", 0.3436, 0, 0.6699], ["Au", "8j", 0.1656, 0.1693, 0.8284]], "relaxed_in": "r²SCAN", "starting_structure": "a calculated one from the Alexandria database"}, "values": {"mean_charges_e": {"Y": 1.8, "Sc": 1.69, "Au": -0.86}, "mean_basin_volumes_Å3": {"Y": 13.6, "Sc": 10.7, "Au": 23.2}}, "ground_state": {"method": "r²SCAN", "program": "our DFT code", "energy_above_hull_meV_per_atom": 96, "magnetic_order": "none"}, "run_times": {"this_property": ["Our DFT code, r²SCAN single point with Bader charges (9 atoms, 600 k-points): 20 s on 16 vCPUs (Intel Xeon)."]}}